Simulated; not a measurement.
{"formula": "CdScInCl6", "space_group": "P312", "property": "refractive index and optical absorption", "method": {"name": "r²SCAN+rVV10 by independent particles, moved to HSE06's gap, without excitons, local fields, phonons or spin–orbit coupling", "program": "dft", "known_error": "In our tests on 54 crystals with direct gaps over 1.2 eV, it missed the refractive index measured below the gap by 3% on average, while Abbe numbers were about a quarter too high, and absorption near the edge was often only half the measured."}, "notes": ["The onsets share the error of HSE06's gap. In our tests on 31 oxides and halides of Zn, Cd, Ga, In, Ge, Sn or Sb, HSE06's gap was nearly always narrower than the measured one, by 0.55 eV on average.", "The remaining notes are on the crystal's structure and ground state.", "The gap of a halide in r²SCAN+rVV10 is typically 25 to 35% too narrow, by our tests."], "values": {"refractive_index_at_long_wavelengths": 1.89, "electronic_permittivity": 3.57, "refractive_index_at_589_nm": 1.96, "refractive_index_at_589_nm_by_polarisation": {"across c": 1.95, "along c": 1.96}, "birefringence_at_long_wavelengths": 0.005, "birefringence_at_589_nm": 0.01, "abbe_number": 18, "onset_of_direct_absorption_at_1_per_μm_eV": 3.61, "onset_above_band_gap_eV": 0.22, "onset_of_direct_absorption_at_10_per_μm_eV": 3.74, "direct_absorption_at_589_nm_per_μm": 0, "efficiency_of_an_ideal_solar_cell_0.5_μm_thick_by_direct_absorption_percent": 0.9}, "structure": {"cell": {"a": 6.679, "c": 6.644}, "sites": [["Cd", "1a", 0, 0, 0], ["Sc", "1c", "1/3", "2/3", 0], ["In", "1f", "2/3", "1/3", 0.5], ["Cl", "6l", 0.0486, 0.3479, 0.2204]], "relaxed_in": "r²SCAN+rVV10", "starting_structure": "a calculated one from the Alexandria database"}, "ground_state": {"method": "r²SCAN+rVV10", "program": "dft", "energy_above_hull_meV_per_atom": 27, "magnetic_order": "none"}, "notes_on_the_results": {"notes": ["Every transition is moved up by 0.83 eV, which makes the least direct gap 3.38 eV, as in HSE06. That is also its band gap.", "The transition across r²SCAN+rVV10's least direct gap, at A, is weak: its Kane energy 2|p|²/m is 0.10 eV, as a mean over polarisations (0.00 across c and 0.29 along c). The first transition at that point whose mean Kane energy is 1 eV or more lies 1.43 eV higher.", "The polarisations' onsets lie close together: their spread, from where one reaches 1 per μm to where all do, is 0.04 eV.", "Up to 10 eV, the mean ε₂, smoothed by 0.1 eV, has peaks of 2.2 at 3.9 eV, 4.5 at 5.9 eV, 3.6 at 7.0 eV and 3.8 at 8.1 eV."]}, "run_times": {"this_property": ["HSE06 single point with band energies (9 atoms, 4×4×4 k-mesh, bands at 1 k-point): 49 s on 16 vCPUs (Intel Xeon).", "r²SCAN+rVV10 single point with independent-particle optics (9 atoms, 81 k-points, 94 bands, k·p interpolation between the k-points): 38 s on 4 vCPUs (Intel Xeon).", "r²SCAN+rVV10 single point with independent-particle optics (9 atoms, 81 k-points, 1 k-point for the optics, 25 empty bands): 45 s on 4 vCPUs (Intel Xeon).", "Together these used 19 vCPU-minutes."]}}